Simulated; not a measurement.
{"formula": "RaBi2O4", "space_group": "C2/m", "property": "electric field gradients and quadrupole couplings", "method": {"name": "r²SCAN+rVV10", "program": "dft", "known_error": "In our tests on 74 crystals, 83 quadrupole couplings of various elements lay typically 10% from the measured ones, and within 25% four times in five, though small ones can be far off."}, "notes": ["The gradients are for atoms at rest. Vzz is the tensor's principal value of largest size. A coupling is the size of eQVzz/h, for the isotope's tabulated quadrupole moment Q (Stone, IAEA, INDC(NDS)-0833, 2021, and for Bi arXiv:2503.19488). A site's number counts its element's sites in the structure's order. The gradients are calculated with harder PAW data than usual, which can change the gradients at elements other than Bi by about a tenth.", "Spin–orbit coupling is left out, which can move the gradients at and beside Bi. In our tests it moved some heavy elements' by next to nothing, and Bi's in Bi₂Se₃ by over half.", "The remaining notes are on the crystal's structure and ground state.", "Nearly all the compounds of Ra from which the hull is built are copies of like elements' compounds, so a missing competing phase is likelier than usual.", "Without spin–orbit coupling, a wide gap in r²SCAN+rVV10 of an oxide of Bi is typically within about 10% of the measured edge of absorption.", "With spin–orbit coupling a gap in r²SCAN+rVV10 is usually too narrow, so it needn't be nearer the real one than the gap without."], "caution": "Some of these results are doubtful; see the notes after them.", "structure": {"cell": {"a": 19.815, "b": 4.47, "c": 6.186, "beta": 90.95}, "sites": [["Ra", "4i", 0.2309, 0, 0.2685], ["Bi", "4i", 0.0974, 0, 0.8204], ["Bi", "4i", 0.4316, 0, 0.7394], ["O", "4i", 0.0815, 0, 0.164], ["O", "4i", 0.1994, 0, 0.8396], ["O", "4i", 0.3405, 0, 0.5834], ["O", "4i", 0.404, 0, 0.0708]], "relaxed_in": "r²SCAN+rVV10", "starting_structure": "a guess, made by putting other elements into another crystal's structure, with its cell estimated from like compounds, by learned potentials and a fit to DFT's volumes"}, "values": {"sites": {"Ra": {"Vzz_1e21_V_per_m2": 26.4, "asymmetry": 0.56}, "Bi1": {"Vzz_1e21_V_per_m2": -77.4, "asymmetry": 0.53, "Vzz_axis": "at 31° to its shortest bond (to O)", "isotope": "209Bi", "quadrupole_coupling_size_MHz": 790, "highest_NQR_line_MHz": 129}, "Bi2": {"Vzz_1e21_V_per_m2": -68.8, "asymmetry": 0.87, "Vzz_axis": "at 36° to its shortest bond (to O)", "isotope": "209Bi", "quadrupole_coupling_size_MHz": 702, "highest_NQR_line_MHz": 110}, "O1": {"Vzz_1e21_V_per_m2": -6.46, "asymmetry": 0.49, "isotope": "17O", "quadrupole_coupling_size_MHz": 4.0, "highest_NQR_line_MHz": 1.15}, "O2": {"Vzz_1e21_V_per_m2": 8.63, "asymmetry": 0.21, "isotope": "17O", "quadrupole_coupling_size_MHz": 5.34, "highest_NQR_line_MHz": 1.59}, "O3": {"Vzz_1e21_V_per_m2": 8.18, "asymmetry": 0.1, "isotope": "17O", "quadrupole_coupling_size_MHz": 5.06, "highest_NQR_line_MHz": 1.52}, "O4": {"Vzz_1e21_V_per_m2": -6.58, "asymmetry": 0.53, "isotope": "17O", "quadrupole_coupling_size_MHz": 4.07, "highest_NQR_line_MHz": 1.16}}}, "ground_state": {"method": "r²SCAN+rVV10", "program": "dft", "energy_above_hull_meV_per_atom": 0, "magnetic_order": "none"}, "notes_on_the_results": {"notes": ["By Löwdin's projections, Bi1's p orbital along the axis of Vzz holds 0.79 electrons, and the two across it 0.54 each on average; Bi2's p orbital along the axis of Vzz holds 0.80 electrons, and the two across it 0.56 each on average. These counts move charge from anions to cations, so they compare only between sites with like neighbours, and to about 0.03 electron. In our tests such counts followed large changes of a gradient, but not always those of about 10%.", "Where the asymmetry is near 1, Vzz's sign and axis say little.", "The remaining notes are on the crystal's structure and ground state.", "The crystal's relaxation moved far from the starting structure."]}, "run_times": {"this_property": ["r²SCAN+rVV10 single point with electric field gradients (14 atoms, 144 k-points, 800 eV cutoff): 20 s on 16 vCPUs (AMD EPYC).", "r²SCAN+rVV10 single point (14 atoms, 144 k-points): 11 s on 16 vCPUs (AMD EPYC).", "Together these used 8.3 vCPU-minutes."]}}